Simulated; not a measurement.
{"formula": "Hf3Ir2Zn", "space_group": "Cmmm", "property": "optical response and colour of a metal", "method": {"name": "r²SCAN", "program": "dft", "known_error": "In our tests on 21 metals, its reflectance near 633 nm missed the measured one by 4 percentage points in the median, but by 19 to 28 in copper, TiN and AuAl₂, and in an earlier test by 38 in VN."}, "notes": ["The spectrum is that of independent particles, without local fields or spin–orbit coupling. The free electrons' damping isn't calculated, but taken as 0.1 eV. The transitions between bands are smeared by 0.1 eV, and their lifetimes, which would smooth peaks and dips, are left out.", "A reflectance is a flat surface's at normal incidence, and the colour is that of its mirror reflection in daylight. They and ε are means over polarisations. The film is free-standing and has that mean ε, and the sunlight is AM1.5G. The sphere is far smaller than the wavelength, and a value for a range is a mean over photon energy. The dip is the lowest clear local minimum from 390 to 750 nm, and its place is only rough.", "The lowest plasmon is taken as the first energy at which ε₁ rises through zero with an ε₂ under 2, or under 5 if that zero is sharp. The strongest peak of energy loss can lie far higher. Over 8 eV ε₁ often grazes zero, so the plasmon can be many eV wide, and another zero could have counted. Its energy hasn't been tested against measurement."], "values": {"unscreened_plasma_energy_of_free_electrons_eV": 4.53, "least_unscreened_plasma_energy_over_polarisations_eV": 3.44, "polarisation_of_plasmon_and_onset": "along c", "lowest_plasmon_eV": 17.18, "interband_onset_eV": null, "reflectance_percent": {"450 nm": 40, "550 nm": 53, "633 nm": 56, "650 nm": 56}, "permittivity_at_633_nm": {"ε1": -0.86, "ε2": 22}, "dip_in_reflectance": {"wavelength_nm": 440, "reflectance_percent": 40}, "interband_ε2": {"0.5 eV": 34, "0.75 eV": 26, "1 eV": 27, "1.25 eV": 31, "1.5 eV": 30, "2 eV": 22, "3 eV": 12, "5 eV": 13}, "plasmonic_quality_−ε1/ε2_at_633_nm": 0.04, "colour_CIELAB": {"L*": 78, "a*": -2, "b*": 12, "C*": 12}, "sunlight_absorbed_by_an_opaque_piece_percent": 43, "daylight_through_a_10_nm_film_percent": 24, "width_of_hyperbolic_range_eV": 0.0, "absorption_of_a_small_sphere_in_water_um2_per_um3": {"400 to 700 nm": 16, "700 to 1350 nm": 4.7}, "mean_interband_ε2_from_800_to_2500_nm": 29}, "structure": {"cell": {"a": 4.52, "b": 13.539, "c": 3.428}, "sites": [["Hf", "2a", 0, 0, 0], ["Hf", "4i", 0, 0.3314, 0], ["Ir", "4j", 0, 0.1652, 0.5], ["Zn", "2c", 0.5, 0, 0.5]], "relaxed_in": "r²SCAN", "starting_structure": "a calculated one from the Alexandria database"}, "ground_state": {"method": "r²SCAN", "program": "dft", "energy_above_hull_meV_per_atom": 77, "magnetic_order": "none"}, "notes_on_the_results": {"notes": ["The free electrons' plasma energy is 4.53 eV (4.1 along a, 3.4 along b and 5.8 along c). The plasmon is given for light polarised along c, where the crystal conducts best. That polarisation's ε₁ first rises through zero at 2.22 eV, but with an ε₂ of 11 that is too damped to count as a plasmon. The lowest zero that is sharp, or has little loss, is the plasmon at 17.18 eV.", "Up to 8 eV, the mean ε₂ of the transitions between bands has local peaks of 33 at 1.4 eV and 14 at 4.6 eV. For light polarised along c, the ε₂ of the transitions between bands is already over 1 at 0.3 eV, the lowest energy that is looked at, so no onset is given. A clear window, in which it stays under 1 just above the plasmon, is looked for only where the plasmon lies under 5 eV.", "At 633 nm, by axis, ε is 0.62 + 24i along a, −0.83 + 30i along b and −2.4 + 13i along c. Depending on the polarisation, it reflects 56% along a, 61% along b and 50% along c, a contrast of 10 points by the unrounded values.", "Between 0.5 and 5 eV, a small sphere of it in water absorbs with its most prominent peak at 2.68 eV, where its cross-section for each volume is 21 μm² per μm³ and ε is −2.9 + 11i for the polarisation that absorbs most. By 5 eV that cross-section has risen further, to 41. The sphere's plasmon needs ε₁ near −3.5 and a small ε₂.", "From 0.70 eV to 2.04 eV, ε₁ is negative for one polarisation and positive for another, and that is the widest of several such stretches. But to count as hyperbolic it has to be larger in size than ε₂ in both, and no such range is 0.05 eV wide. Within that stretch it comes nearest at 1.04 eV, where ε is 9.9 + 32i along a, 20 + 32i along b and −17 + 25i along c."]}, "run_times": {"this_property": ["r²SCAN single point with independent-particle optics (6 atoms, 560 k-points, 140-point k-mesh for the optics, 122 bands, k·p interpolation between the k-points): 65 s on 4 vCPUs (AMD EPYC)."]}}